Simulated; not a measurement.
{"formula": "RbTl2F3", "space_group": "Pmc2_1", "property": "refractive index and optical absorption", "method": {"name": "r²SCAN+rVV10 by independent particles, moved to HSE06's gap, without excitons, local fields, phonons or spin–orbit coupling", "program": "dft", "known_error": "In our tests on 54 crystals with direct gaps over 1.2 eV, it missed the refractive index measured below the gap by 3% on average, while Abbe numbers were about a quarter too high, and absorption near the edge was often only half the measured."}, "notes": ["Local fields would lower the index and the absorption most for light polarised perpendicular to its layers. In our tests on four layered semiconductors, that index less the one within the layers was 0.2 to 0.6 too high, so a large birefringence may be half the real one, and a small one many times too small or of the wrong sign. If p, d or f levels of Tl form a band edge, spin–orbit coupling mixes them, which can brighten a weak or forbidden transition, though not one that parity forbids, and can shrink the spread between polarisations.", "The onsets share the error of HSE06's gap. In our tests on 150 semiconductors to which it gave 1 to 4 eV, HSE06 missed the measured gap by 0.3 eV on average, and was up to about 1 eV too narrow in ionic ones.", "In our tests on five halides of Tl or Pb, HSE06's gap with the coupling was 0.4 to 1.0 eV narrower than the measured one.", "Coordinates of k are in the reciprocal axes of the conventional cell.", "The remaining notes are on the crystal's structure and ground state.", "Without spin–orbit coupling, the gap in r²SCAN+rVV10 of a halide of Tl or Pb is typically about 10% too narrow.", "With spin–orbit coupling a gap in r²SCAN+rVV10 is usually too narrow, so it needn't be nearer the real one than the gap without."], "caution": "Some of these results are doubtful; see the notes after them.", "values": {"refractive_index_at_long_wavelengths": 1.98, "electronic_permittivity": 3.9, "refractive_index_at_589_nm": 2.07, "refractive_index_at_589_nm_by_polarisation": {"along a": 2.13, "along b": 2.04, "along c": 2.03}, "birefringence_at_long_wavelengths": 0.079, "birefringence_at_589_nm": 0.099, "abbe_number": 14, "onset_of_direct_absorption_at_1_per_μm_eV": 3.8, "onset_above_band_gap_eV": 0.62, "onset_of_direct_absorption_at_10_per_μm_eV": 4.22, "direct_absorption_at_589_nm_per_μm": 0, "efficiency_of_an_ideal_solar_cell_0.5_μm_thick_by_direct_absorption_percent": 0.8}, "structure": {"cell": {"a": 3.511, "b": 10.36, "c": 6.868}, "sites": [["Rb", "2a", 0, 0.0674, 0], ["Tl", "2a", 0, 0.2764, 0.4425], ["Tl", "2b", 0.5, 0.4073, 0.8645], ["F", "2a", 0, 0.3312, 0.0791], ["F", "2b", 0.5, 0.1209, 0.3194], ["F", "2b", 0.5, 0.1908, 0.7477]], "relaxed_in": "r²SCAN+rVV10", "starting_structure": "a calculated one from the Alexandria database"}, "ground_state": {"method": "r²SCAN+rVV10", "program": "dft", "energy_above_hull_meV_per_atom": 37, "magnetic_order": "none"}, "notes_on_the_results": {"notes": ["Every transition is moved up by 0.52 eV, which makes the least direct gap 3.42 eV, as in HSE06. The band gap in HSE06 is 3.18 eV, and without phonons nothing is absorbed between the two.", "The transition across r²SCAN+rVV10's least direct gap, at the zone-boundary point k = (0, 0.5, 0), is weak: its Kane energy 2|p|²/m is 0.28 eV, as a mean over polarisations (0.00 along a, 0.85 along b and 0.00 along c). The first transition at that point whose mean Kane energy is 1 eV or more lies 0.71 eV higher.", "Direct absorption that is under 1 per μm, but can still matter in a thick piece, begins at the least direct gap of 3.42 eV.", "Some polarisation reaches 1 per μm at 3.46 eV, and at 4.19 eV all of them do, a spread of 0.73 eV. By axis, it is first reached at 4.19 eV along a, 3.46 eV along b and 3.85 eV along c.", "Up to 10 eV, the mean ε₂, smoothed by 0.1 eV, has peaks of 6.9 at 4.5 eV and 3.3 at 6.9 eV.", "Sunlight (AM1.5G) offers 1.1 mA/cm² above the band gap of 3.18 eV, of which a film 500 nm thick on a mirror, with no reflection at its front, absorbs 0.3 by direct transitions. With only the radiative loss of a perfect absorber with that gap, a film's efficiency would be 0.8%.", "Spin–orbit coupling, which is left out, narrows the least direct gap by 0.10 eV, and may move the onsets by as much.", "The remaining notes are on the crystal's structure and ground state.", "The crystal's relaxation moved far from the starting structure."]}, "run_times": {"this_property": ["HSE06 single point with band energies (12 atoms, 48 k-points, bands at 2 k-points): 25 s on 16 vCPUs (AMD EPYC).", "r²SCAN+rVV10 single point with independent-particle optics (12 atoms, 60 k-points, 30-point k-mesh for the optics, 104 bands, k·p interpolation between the k-points): 64 s on 4 vCPUs (Intel Xeon).", "r²SCAN+rVV10 single point with independent-particle optics (12 atoms, 60 k-points, 1 k-point for the optics, 23 empty bands): 33 s on 4 vCPUs (Intel Xeon).", "Together these used 13 vCPU-minutes."]}}